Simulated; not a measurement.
{"formula": "ScNbPt2Sn2", "space_group": "Pmn2_1", "property": "Seebeck coefficient against doping and temperature", "of": {"carriers": "holes"}, "method": {"name": "Boltzmann equation at a constant relaxation time, on r²SCAN's bands with spin–orbit coupling", "program": "The DFT code and BoltzTraP2 26.3.1", "known_error": "In our tests on 18 doped crystals with gaps under 1 eV in r²SCAN, it missed 76 measured coefficients by 24 μV/K in the median, and nine in ten by under 100. Our checks add no k-points between the lines that a note describes, so a value can occasionally be off by several times what they show, above all where many bands cross near an edge, as in a supercell."}, "notes": ["In an intermetallic compound of a transition metal, HSE06 can make the gap far too wide.", "Each mass is that of one parabolic band with as many holes and the same conductivity or Seebeck coefficient. Those are of the holes alone, and count the undoped crystal's own among them.", "While one sign of carrier conducts, the coefficient depends on how the relaxation time changes with energy, and not on its length. The second set of values has scattering in proportion to the density of states, which in doped crystals missed measurements by more, nearly always falling short, and sometimes had the wrong sign.", "The highest power factor is sought among the dopings of 10¹⁷ to 10²¹ per cm³ that give the coefficient the carriers' own sign, and leave the Fermi level within 0.5 eV of the gap.", "Doping only moves the Fermi level in the static crystal's bands, which is crude at 10²¹ per cm³. Phonon drag and polarons are left out, and whether the crystal can be so doped or so heated isn't calculated.", "The remaining notes are on the crystal's structure and ground state.", "In an intermetallic compound, boride, carbide or silicide of a transition metal, the gap in r²SCAN can be too wide as well as too narrow."], "caution": "Some of these results are doubtful; see the notes after them.", "structure": {"cell": {"a": 4.45, "b": 8.914, "c": 6.298}, "sites": [["Sc", "2a", 0, 0.1229, 0], ["Nb", "2a", 0, 0.6254, 0.009], ["Pt", "2a", 0, 0.3842, 0.2664], ["Pt", "2a", 0, 0.865, 0.2437], ["Sn", "2a", 0, 0.1219, 0.4953], ["Sn", "2a", 0, 0.6292, 0.5146]], "relaxed_in": "r²SCAN", "starting_structure": "a calculated one from the Open Quantum Materials Database"}, "values": {"net_doping_per_cm3": [1e+18, 1e+19, 1e+20, 1e+21], "seebeck_coefficient_microvolt_per_K": {"300 K": [548, 350, 158, 31], "600 K": [363, 415, 223, 70], "900 K": [-10, 214, 267, 108]}, "seebeck_coefficient_with_scattering_by_density_of_states_microvolt_per_K": {"300 K": [511, 315, 135, -6], "600 K": [350, 381, 190, 13], "900 K": [44, 222, 221, 41]}, "seebeck_coefficient_by_axis_microvolt_per_K": {"a": {"300 K": [548, 350, 158, 19], "600 K": [454, 411, 217, 56], "900 K": [118, 288, 259, 98]}, "b": {"300 K": [507, 311, 133, 104], "600 K": [73, 432, 264, 145], "900 K": [-146, 112, 332, 167]}, "c": {"300 K": [553, 356, 164, 45], "600 K": [206, 422, 236, 86], "900 K": [-167, 90, 276, 116]}}, "conductivity_over_relaxation_time_1e18_per_ohm_m_s": {"300 K": [0.027, 0.27, 2.6, 16], "600 K": [0.035, 0.24, 2.3, 16], "900 K": [0.28, 0.34, 1.9, 14]}, "conductivity_over_relaxation_time_by_axis_1e18_per_ohm_m_s": {"a": {"300 K": [0.059, 0.58, 5.7, 32], "600 K": [0.069, 0.5, 4.8, 30], "900 K": [0.47, 0.64, 4.0, 27]}, "b": {"300 K": [0.0027, 0.026, 0.21, 2.4], "600 K": [0.0043, 0.021, 0.2, 2.7], "900 K": [0.049, 0.048, 0.23, 2.7]}, "c": {"300 K": [0.02, 0.2, 2.0, 15], "600 K": [0.032, 0.18, 1.8, 15], "900 K": [0.34, 0.34, 1.6, 14]}}, "undoped_seebeck_coefficient_microvolt_per_K": {"300 K": -121, "600 K": -57, "900 K": -41}, "undoped_seebeck_coefficient_with_scattering_by_density_of_states_microvolt_per_K": {"300 K": -244, "600 K": -30, "900 K": 18}, "undoped_seebeck_coefficient_by_axis_microvolt_per_K": {"a": {"300 K": 266, "600 K": 139, "900 K": 89}, "b": {"300 K": -750, "600 K": -366, "900 K": -173}, "c": {"300 K": -509, "600 K": -274, "900 K": -195}}, "undoped_conductivity_over_relaxation_time_1e18_per_ohm_m_s": {"300 K": 3.8e-05, "600 K": 0.027, "900 K": 0.29}, "undoped_conductivity_over_relaxation_time_by_axis_1e18_per_ohm_m_s": {"a": {"300 K": 6e-05, "600 K": 0.043, "900 K": 0.46}, "b": {"300 K": 9.8e-06, "600 K": 0.0052, "900 K": 0.05}, "c": {"300 K": 4.4e-05, "600 K": 0.031, "900 K": 0.35}}, "undoped_carriers_of_each_sign_per_cm3": {"300 K": 630000000000000.0, "600 K": 5.2e+17, "900 K": 6.8e+18}, "fermi_level_below_the_valence_band_top_eV": {"300 K": [-0.1, -0.04, 0.03, 0.23], "600 K": [-0.25, -0.14, -0.01, 0.21], "900 K": [-0.28, -0.23, -0.07, 0.19]}, "conductivity_mass_in_electron_masses": {"300 K": [1.0, 1.0, 1.1, 1.7], "600 K": [1.2, 1.2, 1.2, 1.8], "900 K": [1.4, 1.4, 1.5, 2.0]}, "seebeck_mass_in_electron_masses": {"300 K": [1.5, 1.5, 1.4, 1.0], "600 K": [1.3, 1.3, 1.3, 1.2], "900 K": [1.3, 1.3, 1.3, 1.3]}, "highest_power_factor_over_relaxation_time_1e10_W_per_m_K2_s": {"300 K": 6.6, "600 K": 12, "900 K": 18}, "doping_at_that_power_factor_per_cm3": {"300 K": 9e+19, "600 K": 2e+20, "900 K": 4e+20}, "seebeck_coefficient_at_that_power_factor_microvolt_per_K": {"300 K": 165, "600 K": 173, "900 K": 163}, "gap_of_these_bands_eV": 0.58}, "ground_state": {"method": "r²SCAN", "program": "dft", "energy_above_hull_meV_per_atom": 14, "magnetic_order": "none"}, "notes_on_the_results": {"notes": ["The undoped crystal's own electrons and holes change the coefficient by 10 μV/K or more up to 10¹⁸ per cm³ at 600 K and up to 10¹⁹ at 900 K, and the second set's often at heavier doping and lower temperature too. Those values, of which some even have their sign reversed, hang on the gap, and on giving electrons and holes the same relaxation time. HSE06 gives these bands a gap of 0.88 eV.", "The bands have a gap of 0.58 eV, against a gap of 0.61 eV without spin–orbit coupling.", "Within 0.3 eV of their top, the valence bands have maxima at the zone-boundary point k = (0, 0.5, 0) (one valley) and at Γ (one valley, 0.23 eV lower). Here k is in the reciprocal axes of the conventional cell. Valleys with a barrier of under 15 meV between them count as one. Where two bands cross, the interpolation can make the crossing look like a valley.", "The sums count the calculated bands' states within 1.2 eV of the band edges, with BoltzTraP2's limit on the Fermi function's argument (fd._FD_XMAX) set to 60. For the second set, our script finds the mean squared velocity at each energy in bins of 0.005 meV, on up to eight randomly shifted k-meshes.", "BoltzTraP2 interpolated the bands from 377 k-points that symmetry leaves distinct, and misses further points near the edges by about 1 meV. The crystal's lattice planes lie up to 8.9 Å apart, so each k-point near a band edge was put on a line of 12 across the zone, at right angles to those planes. As a check, the sums were repeated with lines of half as many, and with a Fourier series that is smoother from one line to the next, each time with other random shifts. That changes the given tables of Seebeck coefficients and conductivities by 2% or less, with a coefficient's size taken as at least 86 μV/K and at most 500.", "The undoped values hang on the gap, and the coefficient above all on the assumption that electrons and holes have the same relaxation time. At 900 K the two sets disagree even in its sign, so the bands alone don't settle it. At 300 K they hold only for a perfect crystal, since a real one's defects can outnumber so few carriers.", "The values without an axis are for grains of all orientations side by side. It can conduct under 5% as well along b as it does at best, so the coefficient there is of little use, and a few carriers of the other sign can set it.", "The remaining notes are on the crystal's structure and ground state.", "The crystal lies 14 meV per atom above another structure of this formula, one from our own calculations in space group I-42d."]}, "run_times": {"this_property": ["r²SCAN+SOC single point with band energies, 3 runs (12 atoms, 80 k-points): from 42 s (bands at 36 k-points) to 63 s (bands at 81 k-points) on 16 vCPUs (AMD EPYC), summing to 2.5 min.", "r²SCAN+SOC single point with band energies (12 atoms, 80 k-points, bands at 201 k-points): 4.1 min on 16 vCPUs (Intel Xeon).", "BoltzTraP2, band interpolation and Boltzmann transport, 3 runs (12 atoms, 28 bands): from 18 s (250 irreducible k-points) to 25 s (377 irreducible k-points) on 4 vCPUs (AMD EPYC), summing to 62 s.", "BoltzTraP2, band interpolation and search for valleys (12 atoms, 28 bands, 182 irreducible k-points): 2 s on 4 vCPUs (AMD EPYC).", "Together these used 1.8 vCPU-hours."]}}